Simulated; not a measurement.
{"formula": "RbNa2VS4", "space_group": "I-42m", "property": "Bader charges", "method": {"name": "r²SCAN+rVV10, with Bader's analysis of the density", "program": "our DFT code", "known_error": "In our tests on over 100 crystals, our DFT code's and VASP's mean charges of an element differed by 0.01 e in the median, and by about 0.3 e at most, in perchlorates, where our DFT code's match a calculation with all the electrons."}, "notes": ["A Bader charge is not an oxidation state: in a salt it's usually smaller, and in an alloy it also counts how the atoms share the space.", "Our own script averages the atoms' charges, and gives any maximum of the density on a bond between two like atoms of a non-metal or metalloid to those atoms.", "The remaining notes are on the crystal's structure and ground state.", "The gap in r²SCAN+rVV10 is typically 20 to 30% too narrow, by our tests."], "structure": {"cell": {"a": 7.078, "c": 8.362}, "sites": [["Rb", "2a", 0, 0, 0], ["Na", "4d", 0, 0.5, 0.25], ["V", "2b", 0, 0, 0.5], ["S", "8i", 0.1777, 0.1777, 0.3548]], "relaxed_in": "r²SCAN+rVV10", "starting_structure": "a calculated one from the Alexandria database"}, "values": {"mean_charges_e": {"Rb": 0.82, "Na": 0.86, "V": 1.66, "S": -1.05}, "mean_basin_volumes_Å3": {"Rb": 27.9, "Na": 10.6, "V": 9.7, "S": 37.6}}, "ground_state": {"method": "r²SCAN+rVV10", "program": "our DFT code", "energy_above_hull_meV_per_atom": 37, "magnetic_order": "none"}, "run_times": {"this_property": ["Our DFT code, r²SCAN+rVV10 single point with Bader charges (8 atoms, 192 k-points): 19 s on 4 vCPUs (Intel Xeon)."]}}